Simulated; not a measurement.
{"formula": "MnAgAu4", "space_group": "P4/mmm", "property": "magnetic moments under pressure", "method": {"name": "r²SCAN, from cells of slightly less and more volume with the shape and atoms relaxed, at 0 K", "program": "dft", "known_error": "In our tests of r²SCAN on three strongly magnetic metals, the net moment's fall with pressure was within 12% of the measured one in two of them, but three times too small in YFe₂, and in 29 crystals whose d ln m/d ln V was 1 or more, another meta-GGA found no magnetic order in half, and typically differed by a factor of two in the rest."}, "notes": ["The values leave out spin–orbit coupling.", "The remaining notes are on the crystal's structure and ground state.", "r²SCAN can give a metal moments that are too large, or that the real one lacks, and can choose the wrong order."], "caution": "Some of these results are doubtful; see the notes after them.", "structure": {"cell": {"a": 3.419, "c": 8.847}, "sites": [["Mn", "1a", 0, 0, 0], ["Ag", "1d", 0.5, 0.5, 0.5], ["Au", "2g", 0, 0, 0.3304], ["Au", "2h", 0.5, 0.5, 0.1587]], "relaxed_in": "r²SCAN", "starting_structure": "a calculated one from the Alexandria database"}, "values": {"log_moment_slope_with_log_volume": 0.26, "hydrostatic_bulk_modulus_GPa": 128}, "ground_state": {"method": "r²SCAN", "program": "dft", "energy_above_hull_meV_per_atom": 25, "magnetic_order": "antiferromagnetic"}, "notes_on_the_results": {"notes": ["With 2% less and more volume (steps of 0.02 in ln V), and the shape and atoms relaxed, in the same magnetic order, the pressure changes by +2.71 and −2.40 GPa, which is a bulk modulus of 128 GPa. Each 1% of volume changes a by 0.45% and c by 0.10%.", "The integral of the spin density's size, which is 0.80 μB per atom, changes by −0.54% when squeezed and by +0.52% when stretched, so d ln m/d ln V is 0.26.", "In this method a strain lowers the structure's energy, so it is mechanically unstable, and these results are for it with its symmetry kept."]}, "run_times": {"this_property": ["r²SCAN relaxation in a fixed cell, 7 runs (12 atoms, 400 k-points, spin-polarised): from 18 s to 51 s (both of those: 3 steps) on 16 vCPUs, summing to 3.7 min."]}}